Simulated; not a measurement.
{"formula": "Li4SiO4", "space_group": "Cmcm", "property": "relaxed structure and formation energy", "method": {"name": "r²SCAN", "program": "dft", "known_error": "On oxides and halides in our tests, it missed measured formation enthalpies by 0.07 eV per atom and volumes by 1% on average. Its competing phases and elements may have used any of our builds. Put on one zero, their energies agreed within 0.13 meV per atom in nine of ten, but about one magnetic run in fifty ended in another state."}, "notes": ["A learned potential took the relaxation's first steps, and DFT finished it. No distortion of lower symmetry was looked for, except any that an order of spins or orbitals brings, so the crystal may be unstable against one.", "The hull is built from a list of measured and predicted phases of these elements, in the same method. Most of those were relaxed by a learned potential and then loosely by DFT, which in a few left the potential's cell as it was.", "A label such as Li1 counts that element's sites, in the structure's order.", "The formation energy is relative to bcc Li, diamond Si and O₂ molecules.", "The gap in r²SCAN is typically 20 to 30% too narrow, by our tests."], "structure": {"cell": {"a": 7.525, "b": 7.266, "c": 5.87}, "sites": [["Li", "8e", 0.1637, 0, 0], ["Li", "8g", 0.1489, 0.2774, 0.25], ["Si", "4c", 0, 0.6649, 0.25], ["O", "8f", 0, 0.2059, 0.5185], ["O", "8g", 0.1845, 0.5456, 0.25]], "relaxed_in": "r²SCAN", "before_relaxation": {"source": "a calculated one from the Alexandria database", "space_group": "Cmcm", "cell": {"a": 7.645, "b": 7.388, "c": 5.952}, "sites": [["Li", "8e", 0.1639, 0, 0], ["Li", "8g", 0.1492, 0.2788, 0.25], ["Si", "4c", 0, 0.6663, 0.25], ["O", "8f", 0, 0.2055, 0.5194], ["O", "8g", 0.1836, 0.5478, 0.25]]}}, "values": {"formation_energy_eV_per_atom": -2.548, "energy_above_hull_meV_per_atom": 0, "cohesive_energy_eV_per_atom": 5.03, "band_gap_eV": 6.24, "gap_is_direct": true, "least_direct_gap_eV": 6.24, "density_g_per_cm3": 2.48, "volume_Å3_per_atom": 8.92, "magnetic_order": "none", "dimensions_of_bonding": 3, "is_polar": false, "nearest_neighbours_Å": {"Si–O": 1.64, "Li–O": 1.89}, "neighbours": {"Li1": "4 O (2 at 1.89 and 2 at 1.94 Å) [LiO₄ tetrahedron, angles 101 to 118°]", "Li2": "4 O (1 at 1.97, 2 at 2.00 and 1 at 2.10 Å) [LiO₄, with angles of 97, 104, 109 and 136°]", "Si": "4 O (2 at 1.64 and 2 at 1.65 Å) [SiO₄ tetrahedron, angles 108 to 116°]", "O1": "1 Si at 1.65 Å and 4 Li (2 at 1.94 and 2 at 2.00 Å)", "O2": "1 Si at 1.64 Å and 4 Li (2 at 1.89, 1 at 1.97 and 1 at 2.10 Å)"}, "shortest_distances_of_other_pairs_Å": {"Li–Li": 2.24, "Li–Si": 2.77, "Si–Si": 3.79}, "lowest_mixture_of_other_formulas": [{"formula": "Li6Si2O7", "space_group": "P-42_1m", "share_of_atoms": 0.667, "formation_energy_eV_per_atom": -2.608, "structure_is_from": "the Materials Project"}, {"formula": "Li8SiO6", "space_group": "P6_3cm", "share_of_atoms": 0.333, "formation_energy_eV_per_atom": -2.328, "structure_is_from": "the Materials Project"}], "energy_above_that_mixture_meV_per_atom": -33}, "measured": ["Measured on Li4SiO4 (P21/m): density 2.39 g/cm³ (298 K).", "Measured on Li4SiO4 (P21/m): density 2.39 g/cm³ (theoretical density).", "Measured on Li4SiO4 (P21/m): formation enthalpy -556.9 kcal/mol (298 K).", "Measured on Li4SiO4 (P21/m): formation enthalpy -552.5 kcal/mol (298 K)."], "notes_on_the_results": {"notes": ["Through its 4 O, each Li shares edges with 3 Li, and corners with 6 Li (Li–O–Li 85 to 151°) and 4 Si. Through its 4 O, Si shares corners with 16 Li.", "Another structure of this formula, one from the Materials Project in space group P-1, lies 3 meV per atom below the crystal, which counts as a tie, and its volume is about 2% larger.", "The relaxed crystal is itself among the listed phases, one built by analogy with a form of Li₄GeO₄.", "No moments survive from a start with parallel spins.", "The band gap is direct, at Γ."]}, "run_times": {"relaxation_and_ground_state": ["The learned potential PET-MAD, first guess at the structure, which DFT may not use (18 atoms): 12 s on 4 vCPUs (AMD EPYC).", "r²SCAN single point, 2 runs (18 atoms): 8 s (240 k-points) and 9 s (60 k-points, spin-polarised) on 4 vCPUs.", "r²SCAN relaxation (18 atoms, 60 k-points, 6 steps): 10 s on 4 vCPUs (Intel Xeon).", "r²SCAN single point with band energies (18 atoms, 60 k-points, bands at 79 k-points): 4 s on 16 vCPUs (Intel Xeon).", "r²SCAN single point with band energies (18 atoms, 60 k-points, bands at 4 k-points): 6 s on 4 vCPUs (Intel Xeon).", "Together these used 4.1 vCPU-minutes."]}}